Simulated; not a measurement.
{"material": "amorphous SiO₂/largely crystalline HfO₂ with an oxide layer of 75% Dy and 25% Al", "family": "dipole layers between amorphous silica and largely crystalline hafnia", "design": {"dopant": "Dy", "codopant": "Al", "share": 25}, "added_cations_1e14_per_cm2": {"Al": 1.81, "Dy": 5.44}, "method": "Learned potentials made this structure. NEP89 quenched the two films, and PET-MAD relaxed them, and then, with every mass set to 25 u, melted the middle of the stack at 5000 K, held it at 3200 K for 4.5 ps, cooled it to 1400 K in 9 ps and then to 100 K, and relaxed it. r²SCAN in our DFT code at 500 eV (PAW, Γ point, dipole correction) then relaxed it for up to 12 steps, towards 0.12 eV/Å. Atoms tagged 0 stayed where the potentials put them, and those tagged 2 moved as one body. The undoped stacks' and crystalline oxides' values were calculated beforehand in our DFT code, with the same PAW files. A threshold shift is the vacuum step of a blank, which is the same stack with a layer of HfO₂, less this stack's. The learned potential is poor for open 4f shells, so it melted Y in place of Dy, and only the DFT relaxation tells the two apart. There Dy is trivalent, with its 4f electrons held in the core, so their levels are left out of the gap.", "check_against_measurements": "This method missed its check: for six elements, differences between mean shifts were 0.32 V off, where 0.25 was allowed and predicting no change gives 0.44. That supports a large change's direction, and not its size. The other quantities are unchecked. Measured with Al alone, in other stacks: +40 mV for each 10¹⁴/cm² (Suarez-Segovia et al., IEEE Electron Device Letters), and +0.12 V for 0.56 nm of its oxide (Zheng et al., IEEE Transactions on Electron Devices, 2022). Measured with Dy alone, in other stacks: about −0.25 V from a 1 nm cap, of which an unknown share reached the interface (Van Elshocht et al., Journal of Vacuum Science and Technology B 27, 209, 2009).", "limits": "There is no silicon channel, gate metal or fixed charge, and the layer was put at the interface by hand. The potentials have no explicit long-range electrostatics. PET-MAD's energies favour large dipoles more than r²SCAN's do, so it probably exaggerates differences between layers. The slab's free faces can set its gap. The melt's height is fixed by an assumed volume for each oxide, which the added thickness mostly repeats.", "note": "This is one small glass. Its step scatters from glass to glass by 0.6 to 1.2 V, depending on the layer, so only the mean of many is a prediction. A state's shares are as our DFT code divides it among the atoms, and another division would give other shares.", "caution": "Some of these results are doubtful; see the notes after them.", "zero_of_the_shifts": "The blank only adds HfO₂ to HfO₂, which should shift nothing, yet its vacuum step lies 0.26 ± 0.05 V from that of the stack with no layer, for an unknown cause. So the zero of these shifts is unsure by about that much, and those from the blank were mostly more negative than the measured ones.", "threshold_shift_of_all_cells_V": {"mean": -0.287, "standard_error": 0.082, "cells": 128, "mean_from_the_stack_with_no_layer": -0.023}, "r2SCAN": {"vacuum_step_hafnia_less_silica_eV": 0.15, "slab_gap_eV": 4.022, "highest_filled_state_shares": {"Si": 0.0, "O": 0.95, "Hf": 0.05, "Dy": 0.0, "Al": 0.0}, "lowest_empty_state_shares": {"Si": 0.19, "O": 0.71, "Hf": 0.01, "Dy": 0.08, "Al": 0.01}, "threshold_shift_V": -1.546, "largest_force_left_eV_per_angstrom": 0.077, "dopants": {"Al": {"effective_coordination_number": 4.08, "oxygen_bond_angstrom": 1.777, "share_of_its_oxygens_on_Si": 0.67, "share_of_its_oxygens_on_Hf": 0.44}, "Dy": {"effective_coordination_number": 4.83, "oxygen_bond_angstrom": 2.227, "share_of_its_oxygens_on_Si": 0.62, "share_of_its_oxygens_on_Hf": 0.41}}, "Si_O_Si_bridges": 37, "oxygens_on_one_Si": 23, "O_O_bonds": 0}, "structure_from_the_learned_potentials": {"cell_angstrom": [10.5, 10.5, 29.0], "elements": "Si O O Si O O O O O O O O O O Si O O O O Si O Si O Si O O O Si O O Si O Si Si O O O O O Si O O Si Si Si Si Si O O O O O O Si Si O O O Si Si Si Si O O O O O O Si Si O O O O Hf O O Hf Hf O O Hf O O O O O Hf Hf O O Hf Hf O O Hf O O O O O Hf O O O Hf Hf Hf O O Hf O O O Hf O O O O O O O O Hf O Hf Hf Hf Hf O O O O O O O O Hf Hf Hf Hf O O O O Dy Dy O O O O O Al O O O Al Dy O O Dy O Dy Dy", "tags": "10011111001101001000000010101101100110010001010000011001001111001111100122122122222111111222112121112121222112121222112211221121211122121222111111111111111111111111", "positions_angstrom": [[6.128, 5.51, 9.827], [6.033, 1.217, 6.394], [3.886, 8.082, 8.71], [1.289, 2.731, 13.863], [8.843, 4.095, 11.908], [1.889, 5.867, 11.726], [10.397, 0.78, 9.522], [6.661, 3.966, 10.205], [4.447, 2.524, 8.12], [1.002, 2.716, 5.357], [5.633, 4.192, 13.129], [5.062, 1.308, 11.626], [8.086, 0.843, 8.08], [1.4, 7.633, 9.799], [3.244, 1.565, 8.65], [6.092, 9.52, 7.926], [5.574, 8.565, 17.913], [9.304, 9.105, 8.129], [6.905, 5.936, 6.122], [1.547, 9.244, 5.961], [5.449, 5.414, 8.373], [9.769, 4.477, 8.59], [0.288, 3.91, 7.489], [2.596, 6.413, 6.084], [6.826, 10.003, 12.354], [10.462, 9.365, 5.682], [8.394, 9.915, 10.397], [6.982, 0.121, 7.096], [4.686, 6.676, 13.492], [5.036, 5.635, 11.077], [2.14, 1.703, 5.972], [10.093, 6.777, 15.41], [4.003, 6.666, 14.957], [4.805, 9.402, 8.897], [7.857, 9.764, 6.028], [9.07, 3.283, 9.444], [3.352, 8.092, 15.357], [8.753, 5.523, 7.899], [1.642, 5.239, 5.486], [5.689, 5.709, 12.654], [5.622, 3.816, 6.221], [9.032, 7.354, 6.065], [8.516, 5.862, 6.335], [8.734, 7.684, 15.532], [4.952, 2.414, 6.57], [8.114, 0.325, 11.765], [9.152, 8.893, 6.493], [4.192, 6.049, 6.064], [2.104, 0.169, 5.42], [2.278, 7.878, 5.379], [9.487, 4.816, 5.474], [2.764, 2.181, 10.076], [9.97, 6.936, 11.557], [5.515, 5.344, 6.737], [2.284, 7.912, 8.461], [5.221, 9.42, 10.467], [2.138, 6.531, 7.639], [2.01, 1.713, 7.608], [9.143, 10.476, 9.001], [9.989, 9.829, 14.073], [0.756, 6.427, 10.721], [8.05, 3.351, 10.782], [3.814, 0.082, 8.488], [1.738, 9.137, 7.564], [0.272, 5.137, 9.739], [9.941, 0.067, 15.491], [7.173, 6.694, 9.853], [4.212, 9.722, 12.993], [5.236, 10.262, 11.878], [0.465, 4.179, 5.899], [3.65, 2.209, 5.622], [7.166, 6.336, 12.622], [7.268, 10.091, 23.576], [2.02, 3.08, 23.594], [7.092, 4.87, 19.361], [2.02, 10.084, 23.582], [4.464, 6.577, 23.643], [1.75, 8.389, 19.447], [5.892, 3.08, 22.102], [9.708, 3.084, 23.64], [7.268, 3.087, 23.57], [0.647, 10.085, 22.11], [9.709, 6.587, 23.634], [2.355, 1.382, 14.411], [8.798, 3.732, 18.821], [6.993, 6.265, 17.791], [3.379, 1.779, 18.493], [9.595, 3.188, 16.897], [2.393, 1.82, 16.445], [2.02, 6.587, 23.592], [4.464, 3.075, 23.638], [0.65, 3.086, 22.119], [1.777, 1.277, 19.581], [0.392, 4.8, 17.575], [10.033, 4.835, 21.825], [4.657, 10.262, 18.226], [2.056, 8.332, 21.63], [6.606, 3.892, 17.26], [3.652, 3.29, 16.394], [6.017, 10.277, 19.9], [7.304, 8.334, 21.625], [10.338, 4.914, 19.514], [10.031, 8.336, 21.819], [0.832, 6.63, 19.979], [2.059, 4.837, 21.637], [8.562, 8.335, 23.207], [3.312, 1.327, 23.215], [7.362, 1.216, 19.312], [8.691, 1.508, 17.542], [7.306, 4.842, 21.621], [4.856, 6.677, 18.161], [4.463, 10.077, 23.64], [5.979, 6.66, 19.994], [9.709, 10.085, 23.633], [8.559, 1.335, 23.204], [7.303, 1.336, 21.619], [1.039, 9.384, 13.832], [8.723, 6.146, 19.686], [10.032, 1.338, 21.82], [4.776, 1.328, 21.819], [0.672, 10.115, 19.992], [7.569, 6.605, 15.199], [4.782, 4.831, 21.828], [3.312, 8.327, 23.216], [8.586, 10.06, 19.133], [4.919, 3.118, 17.898], [8.56, 4.835, 23.207], [9.802, 10.202, 17.49], [5.894, 10.081, 22.108], [0.774, 3.049, 19.993], [4.977, 6.067, 16.117], [3.121, 9.911, 19.426], [2.056, 1.34, 21.631], [4.78, 8.329, 21.825], [7.85, 1.802, 11.231], [7.269, 6.586, 23.586], [8.498, 4.233, 15.636], [0.65, 6.586, 22.116], [5.898, 6.581, 22.113], [3.315, 4.828, 23.22], [2.885, 9.862, 14.451], [2.929, 7.201, 18.225], [8.578, 8.562, 16.88], [0.851, 1.23, 17.739], [9.326, 0.107, 12.775], [4.332, 3.221, 11.685], [1.327, 6.648, 16.643], [0.688, 8.606, 17.717], [0.588, 2.007, 12.609], [5.951, 1.261, 17.831], [2.587, 5.824, 14.816], [4.691, 4.816, 18.845], [7.027, 5.308, 16.294], [6.281, 2.979, 19.886], [0.706, 2.728, 15.51], [3.468, 0.066, 16.36], [1.984, 5.158, 13.301], [9.021, 5.281, 13.729], [0.499, 4.36, 13.73], [8.887, 8.584, 14.141], [8.047, 7.819, 11.367], [2.684, 3.529, 13.122], [0.622, 2.45, 10.604], [7.588, 8.093, 19.207]]}, "structure_after_r2SCAN": {"cell_angstrom": [10.5, 10.5, 29.0], "elements": "Si O O Si O O O O O O O O O O Si O O O O Si O Si O Si O O O Si O O Si O Si Si O O O O O Si O O Si Si Si Si Si O O O O O O Si Si O O O Si Si Si Si O O O O O O Si Si O O O O Hf O O Hf Hf O O Hf O O O O O Hf Hf O O Hf Hf O O Hf O O O O O Hf O O O Hf Hf Hf O O Hf O O O Hf O O O O O O O O Hf O Hf Hf Hf Hf O O O O O O O O Hf Hf Hf Hf O O O O Dy Dy O O O O O Al O O O Al Dy O O Dy O Dy Dy", "tags": "10011111001101001000000010101101100110010001010000011001001111001111100122122122222111111222112121112121222112121222112211221121211122121222111111111111111111111111", "positions_angstrom": [[6.165, 5.535, 9.802], [6.033, 1.217, 6.394], [3.886, 8.082, 8.71], [1.22, 2.651, 13.717], [8.898, 4.064, 11.793], [1.928, 5.838, 11.634], [10.397, 0.768, 9.506], [6.683, 3.979, 10.151], [4.447, 2.524, 8.12], [1.002, 2.716, 5.357], [5.568, 4.192, 13.084], [5.057, 1.305, 11.53], [8.086, 0.843, 8.08], [1.376, 7.643, 9.78], [3.244, 1.565, 8.65], [6.092, 9.52, 7.926], [5.526, 8.475, 17.679], [9.304, 9.105, 8.129], [6.905, 5.936, 6.122], [1.547, 9.244, 5.961], [5.449, 5.414, 8.373], [9.769, 4.477, 8.59], [0.288, 3.91, 7.489], [2.596, 6.413, 6.084], [6.807, 10.029, 12.341], [10.462, 9.365, 5.682], [8.344, 9.911, 10.348], [6.982, 0.121, 7.096], [4.667, 6.708, 13.344], [5.033, 5.618, 11.003], [2.14, 1.703, 5.972], [10.043, 6.714, 15.248], [3.968, 6.622, 14.797], [4.805, 9.402, 8.897], [7.857, 9.764, 6.028], [9.06, 3.247, 9.365], [3.304, 8.025, 15.223], [8.753, 5.523, 7.899], [1.642, 5.239, 5.486], [5.668, 5.695, 12.574], [5.622, 3.816, 6.221], [9.032, 7.354, 6.065], [8.516, 5.862, 6.335], [8.683, 7.616, 15.382], [4.952, 2.414, 6.57], [8.089, 0.324, 11.715], [9.152, 8.893, 6.493], [4.192, 6.049, 6.064], [2.104, 0.169, 5.42], [2.278, 7.878, 5.379], [9.487, 4.816, 5.474], [2.749, 2.179, 10.059], [9.978, 6.902, 11.546], [5.515, 5.344, 6.737], [2.284, 7.912, 8.461], [5.24, 9.397, 10.449], [2.138, 6.531, 7.639], [2.01, 1.713, 7.608], [9.136, 10.474, 8.996], [9.974, 9.725, 13.939], [0.759, 6.42, 10.694], [8.055, 3.327, 10.709], [3.814, 0.082, 8.488], [1.738, 9.137, 7.564], [0.265, 5.127, 9.725], [9.946, -0.051, 15.356], [7.193, 6.732, 9.834], [4.192, 9.713, 12.916], [5.233, 10.268, 11.838], [0.465, 4.179, 5.899], [3.65, 2.209, 5.622], [7.162, 6.266, 12.506], [7.177, 9.999, 23.323], [1.929, 2.988, 23.34], [7.024, 4.777, 19.141], [1.929, 9.993, 23.328], [4.372, 6.485, 23.389], [1.7, 8.301, 19.216], [5.801, 2.988, 21.849], [9.616, 2.992, 23.386], [7.176, 2.995, 23.316], [0.556, 9.993, 21.856], [9.618, 6.495, 23.38], [2.269, 1.291, 14.225], [8.721, 3.638, 18.604], [6.933, 6.162, 17.581], [3.312, 1.726, 18.265], [9.505, 3.094, 16.706], [2.332, 1.753, 16.257], [1.929, 6.495, 23.339], [4.372, 2.983, 23.384], [0.558, 2.994, 21.865], [1.718, 1.194, 19.348], [0.318, 4.696, 17.354], [9.941, 4.743, 21.571], [4.602, 10.16, 18.005], [1.965, 8.241, 21.376], [6.56, 3.782, 17.003], [3.616, 3.191, 16.137], [5.93, 10.184, 19.661], [7.213, 8.242, 21.371], [10.269, 4.825, 19.292], [9.94, 8.244, 21.565], [0.753, 6.546, 19.71], [1.968, 4.745, 21.383], [8.471, 8.243, 22.953], [3.221, 1.236, 22.962], [7.284, 1.124, 19.079], [8.622, 1.402, 17.34], [7.215, 4.751, 21.367], [4.806, 6.588, 17.951], [4.372, 9.985, 23.387], [5.889, 6.584, 19.754], [9.618, 9.993, 23.379], [8.468, 1.243, 22.95], [7.212, 1.244, 21.365], [1.0, 9.249, 13.643], [8.649, 6.061, 19.463], [9.94, 1.246, 21.566], [4.685, 1.236, 21.565], [0.583, 10.027, 19.706], [7.521, 6.547, 15.035], [4.69, 4.739, 21.574], [3.221, 8.235, 22.962], [8.505, 9.975, 18.961], [4.875, 3.019, 17.654], [8.468, 4.743, 22.954], [9.774, 10.108, 17.374], [5.802, 9.989, 21.854], [0.691, 2.955, 19.746], [4.966, 5.983, 15.906], [3.044, 9.846, 19.189], [1.965, 1.248, 21.377], [4.688, 8.237, 21.571], [7.819, 1.796, 11.176], [7.178, 6.494, 23.333], [8.449, 4.16, 15.423], [0.559, 6.494, 21.862], [5.807, 6.489, 21.859], [3.224, 4.736, 22.967], [2.815, 9.785, 14.312], [2.884, 7.105, 18.027], [8.526, 8.485, 16.726], [0.774, 1.17, 17.529], [9.319, 0.041, 12.67], [4.321, 3.215, 11.596], [1.277, 6.53, 16.482], [0.66, 8.501, 17.474], [0.47, 1.943, 12.49], [5.884, 1.154, 17.58], [2.58, 5.743, 14.667], [4.654, 4.717, 18.596], [6.939, 5.229, 16.077], [6.195, 2.877, 19.633], [0.643, 2.65, 15.337], [3.384, -0.009, 16.175], [1.968, 5.071, 13.177], [9.025, 5.263, 13.61], [0.481, 4.302, 13.595], [8.841, 8.497, 13.969], [8.076, 7.836, 11.395], [2.62, 3.43, 12.948], [0.607, 2.48, 10.537], [7.508, 8.002, 19.0]]}, "notes_on_the_results": {"known_limit": "Where our DFT code holds a lanthanide's 4f shell in the core, it uses pslibrary's PAW files with an added f projector. That projector was set by agreement with VASP, so a repeat in VASP isn't wholly independent. "}, "run_times": ["melt and quench of 2 cells with the learned potential PET-MAD, 64 runs (164 atoms): 2,226 to 5,604 s each on 4 vCPUs (AMD EPYC, Intel Xeon).", "r²SCAN relaxation in our DFT code, 128 runs (164 atoms): 126 to 999 s each on 16 vCPUs (AMD EPYC, Intel Xeon).", "HSE06 single point in our DFT code, 4 runs (164 atoms): 630 to 1,630 s each on 16 vCPUs (AMD EPYC, Intel Xeon)."]}